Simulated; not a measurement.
{"formula": "CrMnFeGe", "space_group": "F-43m", "property": "plasma frequency and Fermi velocity", "method": {"name": "r²SCAN", "program": "The DFT code and BoltzTraP2 26.3.1", "known_error": "In our tests on 28 metals, its plasma frequencies missed the measured ones by 13% in the median and were mostly too high, most of all in the magnets Fe and FeSn, at 1.7 and 2.6 times the measured."}, "notes": ["BoltzTraP2 interpolated the bands from 145 irreducible k-points. The sums over the Fermi surface are at 300 K, without spin–orbit coupling. The plasma frequency is Drude's, unscreened. All electrons are taken to have one mean free path λ, which isn't calculated. Correlations that make electrons heavier are left out.", "These are the figures of the magnetic order that is given, and can change much with that order.", "The remaining notes are on the crystal's structure and ground state.", "r²SCAN puts the magnetic metals Cr, Fe and Co too low in energy beside many of their compounds, so one that has been made can seem unstable, most of all where that element is among its competing phases.", "r²SCAN can give a metal moments that are too large, or that the real one lacks, and can choose the wrong order."], "values": {"plasma_frequency_eV": 3.28, "rms_fermi_velocity_1e5_m_per_s": 2.9, "resistivity_times_mean_free_path_1e-16_ohm_m2": 14.1, "spin_polarisation_of_current_percent": 88}, "structure": {"cell": {"a": 5.868}, "sites": [["Cr", "4a", 0, 0, 0], ["Mn", "4c", 0.25, 0.25, 0.25], ["Fe", "4b", 0.5, 0.5, 0.5], ["Ge", "4d", 0.75, 0.75, 0.75]], "relaxed_in": "r²SCAN", "starting_structure": "a calculated one from the Open Quantum Materials Database"}, "ground_state": {"method": "r²SCAN", "program": "dft", "energy_above_hull_meV_per_atom": 70, "magnetic_order": "ferrimagnetic"}, "notes_on_the_results": {"notes": ["The mean plasma frequency is 3.17 eV for the majority spin and 0.81 eV for the minority spin, which add in squares. In these sums the two spins have 0.58 and 0.03 states per eV and atom, with root-mean-square velocities of 2.89 and 3.03 × 10⁵ m/s. With one relaxation time, the current's spin polarisation is 88%, in favour of the majority spin."]}, "run_times": {"this_property": ["r²SCAN single point with band energies, 3 runs (4 atoms, 16×16×16 k-mesh, spin-polarised): from 22 s (bands at 56 k-points) to 33 s (bands at 320 k-points) on 4 vCPUs (AMD EPYC), summing to 77 s.", "BoltzTraP2, band interpolation and Boltzmann transport, 2 runs (4 atoms, 6 bands): 6 s (56 irreducible k-points) and 6 s (145 irreducible k-points) on 4 vCPUs (Intel Xeon).", "Together these used 5.9 vCPU-minutes."]}}